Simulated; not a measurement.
{"formula": "Gd2TiMoO8", "space_group": "I-4", "property": "relaxed structure and formation energy", "method": {"name": "r²SCAN", "program": "dft", "known_error": "On oxides and halides in our tests, it missed measured formation enthalpies by 0.07 eV per atom and volumes by 1% on average. Its competing phases and elements may have used any of our builds. Put on one zero, their energies agreed within 0.13 meV per atom in nine of ten, but about one magnetic run in fifty ended in another state."}, "notes": ["A learned potential took the relaxation's first steps, and DFT finished it. No distortion of lower symmetry was looked for, except any that an order of spins or orbitals brings, so the crystal may be unstable against one.", "The hull is built from a list of measured and predicted phases of these elements, in the same method. Most of those were relaxed by a learned potential and then loosely by DFT, which in a few left the potential's cell as it was.", "In our tests the cohesive energies of 22 transition metals missed by 0.4 eV per atom on average, and a compound carries its elements' errors in proportion.", "A label such as Gd1 counts that element's sites, in the structure's order.", "Our list of phases has no other structure of this formula, so none was compared.", "The gap in r²SCAN is typically 20 to 30% too narrow, by our tests.", "r²SCAN can choose the wrong magnetic order, or give one to a crystal that really has none."], "structure": {"cell": {"a": 5.187, "c": 11.177}, "sites": [["Gd", "2a", 0, 0, 0], ["Gd", "2c", 0, 0.5, 0.25], ["Ti", "2b", 0, 0, 0.5], ["Mo", "2d", 0, 0.5, 0.75], ["O", "8g", 0.1574, 0.2537, 0.8333], ["O", "8g", 0.1659, 0.7488, 0.4121]], "relaxed_in": "r²SCAN", "before_relaxation": {"source": "a guess, made by putting other elements into another crystal's structure, and relaxing or resizing it with learned potentials", "space_group": "I-4", "cell": {"a": 5.182, "c": 11.204}, "sites": [["Gd", "2a", 0, 0, 0], ["Gd", "2c", 0, 0.5, 0.25], ["Ti", "2b", 0, 0, 0.5], ["Mo", "2d", 0, 0.5, 0.75], ["O", "8g", 0.158, 0.2545, 0.8333], ["O", "8g", 0.1659, 0.7473, 0.4121]]}}, "values": {"formation_energy_eV_per_atom": -3.21, "energy_above_hull_meV_per_atom": 0, "cohesive_energy_eV_per_atom": 6.63, "band_gap_eV": 2.82, "gap_is_direct": false, "least_direct_gap_eV": 2.85, "density_g_per_cm3": 6.47, "volume_Å3_per_atom": 12.53, "magnetic_order": "ferrimagnetic", "kind_of_order_is_decided_in_this_method": true, "net_moment_μB_per_formula_unit": 0.0, "dimensions_of_bonding": 3, "is_polar": false, "nearest_neighbours_Å": {"Mo–O": 1.78, "Ti–O": 1.85, "Gd–O": 2.37}, "neighbours": {"Gd1": "8 O (4 at 2.37 and 4 at 2.42 Å) [GdO₈ triangular dodecahedron]", "Gd2": "8 O (4 at 2.38 and 4 at 2.40 Å) [GdO₈ triangular dodecahedron]", "Ti": "4 O at 1.85 Å [TiO₄ tetrahedron, angles 106 to 116°]", "Mo": "4 O at 1.78 Å [MoO₄ tetrahedron, angles 106 to 117°]", "O1": "1 Mo at 1.78 Å and 2 Gd at 2.40 and 2.42 Å", "O2": "1 Ti at 1.85 Å and 2 Gd at 2.37 and 2.38 Å"}, "shortest_distances_of_other_pairs_Å": {"Gd–Ti": 3.67, "Gd–Mo": 3.67, "Gd–Gd": 3.81, "Ti–Mo": 3.81}, "lowest_mixture_of_other_formulas": [{"formula": "Gd2MoO6", "space_group": "C2/c", "share_of_atoms": 0.469, "formation_energy_eV_per_atom": -3.147, "structure_is_from": "the Materials Project"}, {"formula": "Gd2Ti4O11", "space_group": "C2/c", "share_of_atoms": 0.354, "formation_energy_eV_per_atom": -3.507, "structure_is_by_analogy": true}, {"formula": "Gd2Mo3O12", "space_group": "C2/c", "share_of_atoms": 0.177, "formation_energy_eV_per_atom": -2.701, "structure_is_from": "the Materials Project"}], "energy_above_that_mixture_meV_per_atom": -14}, "notes_on_the_results": {"notes": ["The lowest orders that were compared lie within 1 meV per magnetic atom of each other, so in this method the crystal would order only below about 10 K, if at all, unless other pairs of spins couple more strongly.", "Through its 8 O, each Gd shares edges with 4 Gd, and corners with 4 Ti and 4 Mo. Through its 4 O, Ti shares corners with 8 Gd. Through its 4 O, Mo shares corners with 8 Gd.", "The formation energy is relative to ferromagnetic hcp Gd, ω-Ti (lower in r²SCAN than its usual form), bcc Mo and O₂ molecules.", "The relaxed crystal is itself among the listed phases, one built by analogy with a form of Gd₂GeMoO₈.", "Its opposed Gd moments are equal, as in an antiferromagnet, and it counts as ferrimagnetic only because no symmetry relates their sites.", "The band gap runs from the top of the valence bands at the zone-boundary point k = (0, 0, 1) in the spin of the positive moments to the bottom of the conduction bands at the zone-boundary point k = (0.5, 0.5, 0) in the other. The least direct gap within one spin lies at the zone-boundary point k = (0, 0, 1). Here k is in the reciprocal axes of the conventional cell."]}, "run_times": {"relaxation_and_ground_state": ["The learned potential PET-OMat, first guess at the structure, which DFT may not use (12 atoms): 8 s on 4 vCPUs (AMD EPYC).", "r²SCAN single point, 9 runs (12 atoms, spin-polarised): from 18 s (75 k-points, light settings) to 63 s (245 k-points) on 4 vCPUs (Intel Xeon), summing to 4.8 min.", "r²SCAN single point, 6 runs (spin-polarised): from 17 s (24 atoms, 32 k-points, light settings) to 70 s (24 atoms, 128 k-points) on 16 vCPUs (Intel Xeon), summing to 2.9 min.", "r²SCAN relaxation (12 atoms, 75 k-points, spin-polarised, 5 steps): 15 s on 16 vCPUs (Intel Xeon).", "r²SCAN single point with band energies, 2 runs (12 atoms, 256 k-points, spin-polarised): 15 s (bands at 8 k-points) and 32 s (bands at 80 k-points) on 16 vCPUs (Intel Xeon).", "Together these used 83 vCPU-minutes."]}}